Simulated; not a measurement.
{"formula": "K4NaMg3F12", "space_group": "Im-3m", "property": "electric field gradients and quadrupole couplings", "method": {"name": "r²SCAN", "program": "dft", "known_error": "In our tests on 74 crystals, none a known magnet or with a U, 83 quadrupole couplings lay typically 10% from the measured ones, but small ones can be far off, and in four salts with nearly degenerate d orbitals Fe's Mössbauer splittings were mostly 1.6 to 3 times too large."}, "notes": ["The gradients are for atoms at rest. Vzz is the tensor's principal value of largest size. A coupling is the size of eQVzz/h, for the isotope's tabulated quadrupole moment Q (Stone, IAEA, INDC(NDS)-0833, 2021). A site's number counts its element's sites in the structure's order.", "The gradients are those of the magnetic state, whose order, uneven filling of the orbitals or slight distortion can give a site a gradient or an asymmetry that the structure's symmetry forbids. Where it makes a site's atoms differ, the largest is given. An NQR line leaves out the hyperfine field of that order, which would split it.", "The remaining notes are on the crystal's structure and ground state.", "Without a U, r²SCAN can turn an insulating oxide or halide with moments into a metal.", "r²SCAN can give a metal moments that are too large, or that the real one lacks, and can choose the wrong order."], "caution": "Some of these results are doubtful; see the notes after them.", "values": {"sites": {"K": {"Vzz_1e21_V_per_m2": -0.13, "asymmetry": 0.0, "isotope": "39K", "quadrupole_coupling_size_MHz": 0.188, "highest_NQR_line_MHz": 0.094}, "Na": {"Vzz_1e21_V_per_m2": 0.0}, "Mg": {"Vzz_1e21_V_per_m2": -2.12, "asymmetry": 0.0, "Vzz_axis": "along ⟨100⟩ (towards a neighbouring F)", "isotope": "25Mg", "quadrupole_coupling_size_MHz": 10.2, "highest_NQR_line_MHz": 3.06}, "F1": {"Vzz_1e21_V_per_m2": 2.55, "asymmetry": 0.0}, "F2": {"Vzz_1e21_V_per_m2": -1.2, "asymmetry": 0.0}}}, "structure": {"cell": {"a": 8.124}, "sites": [["K", "8c", 0.25, 0.25, 0.25], ["Na", "2a", 0, 0, 0], ["Mg", "6b", 0, 0.5, 0.5], ["F", "12d", 0.25, 0, 0.5], ["F", "12e", 0.2658, 0, 0]], "relaxed_in": "r²SCAN", "starting_structure": "a calculated one from the Alexandria database"}, "ground_state": {"method": "r²SCAN", "program": "dft", "energy_above_hull_meV_per_atom": 40, "magnetic_order": "ferromagnetic", "kind_of_order_is_decided_in_this_method": false}, "notes_on_the_results": {"notes": ["Among the atoms of Mg, Vzz lies along 3 different directions.", "At K, F1 and F2, a coarser mesh of k-points may change the gradient by up to a quarter, or by 0.04 × 10²¹ V/m² where it is small.", "The remaining notes are on the crystal's structure and ground state.", "The magnetic order is undecided, since the lowest states are too close to rank with confidence.", "The ground state's Fermi level lies less than 0.1 eV below a gap of about 8.1 eV, with 1 hole between them for every 20 atoms. A functional without exact exchange, or a high symmetry, can spread out a carrier that the real crystal traps."]}, "run_times": {"this_property": ["r²SCAN single point with electric field gradients, 2 runs (20 atoms, spin-polarised): 17 s (7×7×7 k-mesh) and 34 s (9×9×9 k-mesh) on 16 vCPUs (Intel Xeon)."]}}